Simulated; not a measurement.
{"formula": "Rb3Mn2I2Br5", "space_group": "I4/mmm", "property": "band gap", "method": {"name": "HSE06, without phonons or spin–orbit coupling, but for the values that name the coupling", "program": "dft"}, "notes": ["Whether the gap is direct is judged in the zone of the magnetic cell, which is twice as large as the crystal's primitive cell and folds its bands.", "Excitations within a partly filled d shell can absorb light far below this gap.", "That is with the moments along c, and is only an estimate, since a magnet's band edges may be other states in the two methods.", "The remaining notes are on the crystal's structure and ground state.", "r²SCAN+U+rVV10 can choose the wrong magnetic order, or give one to a crystal that really has none."], "values": {"band_gap_eV": 4.11, "gap_type": "indirect", "least_direct_gap_eV": 4.29, "band_gap_with_spin_orbit_eV": 3.99, "sizes_of_the_largest_moments_within_atomic_spheres_μB": {"Mn": 4.52}}, "structure": {"cell": {"a": 5.348, "c": 28.402}, "sites": [["Rb", "2a", 0, 0, 0], ["Rb", "4e", 0, 0, 0.1746], ["Mn", "4e", 0, 0, 0.4043], ["I", "4e", 0, 0, 0.3035], ["Br", "2b", 0, 0, 0.5], ["Br", "8g", 0, 0.5, 0.091]], "relaxed_in": "r²SCAN+U+rVV10 (U = 1.7 eV on Mn)", "starting_structure": "a calculated one from the Alexandria database"}, "ground_state": {"method": "r²SCAN+U+rVV10", "program": "dft", "energy_above_hull_meV_per_atom": 0, "band_gap_eV": 3.57, "band_gap_with_spin_orbit_eV": 3.45, "magnetic_order": "antiferromagnetic"}, "notes_on_the_results": {"notes": ["The gap with spin–orbit coupling is HSE06's, less the 0.12 eV that the coupling takes from the gap in r²SCAN+U+rVV10 on this structure."], "on_the_method": {"known_error": "We have no test on such salts of divalent manganese, and in our tests on ten ionic halides without moments, to which it gave 4 to 6 eV, HSE06 was 1.1 to 2.6 eV narrower than the measured band gap."}}, "run_times": {"this_property": ["HSE06 single point with band energies (24 atoms, 9 k-points, bands at 6 k-points, spin-polarised): 55 s on 32 vCPUs (Intel Xeon)."]}}